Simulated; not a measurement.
{"formula": "Rb2FeCrSe4", "space_group": "Fddd", "property": "magnetic ground state among collinear orders", "method": {"name": "r²SCAN+rVV10", "program": "dft", "known_error": "On insulators without a U in our tests, it told rightly whether a magnet has a net moment or is an antiferromagnet in 124 of 135, missed measured ordered moments by 0.4 μB on average, and gave an order to 9 of 22 that really have none. Its competing phases and elements may have used any of our builds. Put on one zero, their energies agreed within 0.13 meV per atom in nine of ten, but about one magnetic run in fifty ended in another state."}, "notes": ["The moments are spins alone, and a site's is that within a sphere whose radius is about 0.4 of its atom's shortest bond.", "r²SCAN's large moments can open a gap in a chalcogenide or pnictide of Fe, Co or Ni that is really a metal, as FeSe is, though a real gap may also be over twice as wide."], "caution": "Some of these results are doubtful; see the notes after them.", "structure": {"origin_choice": 2, "cell": {"a": 5.76, "b": 13.562, "c": 23.994}, "sites": [["Rb", "16g", 0.125, 0.125, 0.4456], ["Fe", "8a", 0.125, 0.125, 0.125], ["Cr", "8b", 0.125, 0.125, 0.625], ["Se", "32h", 0.1186, 0.2778, 0.93]], "relaxed_in": "r²SCAN+rVV10", "starting_structure": "a calculated one from the Alexandria database"}, "values": {"magnetic_order": "antiferromagnetic", "kind_of_order_is_decided_in_this_method": true, "net_moment_μB_per_formula_unit": 0.0, "site_moments_μB": {"Fe": [3.33, -3.33], "Cr": [2.16, -2.16], "Se": [0.12, -0.12]}, "list_of_orders": [{"order": "the ground state's order (spins opposed in all of the Cr–Fe pairs at 2.88 Å, all at 6.78 Å and all of the Fe–Fe pairs at 7.04 Å)", "energy_meV_per_magnetic_atom": -366}, {"order": "spins opposed in all of the Cr–Fe pairs at 2.88 Å, none at 6.78 Å and half of the Fe–Fe pairs at 7.04 Å", "energy_meV_per_magnetic_atom": -365}, {"order": "spins opposed in all of the Cr–Fe pairs at 2.88 Å, all at 6.78 Å and half of the Fe–Fe pairs at 7.04 Å", "energy_meV_per_magnetic_atom": -364}, {"order": "Cr opposed to Fe (spins opposed in all of the Cr–Fe pairs at 2.88 Å, all at 6.78 Å and none of the Fe–Fe pairs at 7.04 Å)", "energy_meV_per_magnetic_atom": -362}, {"order": "parallel spins", "energy_meV_per_magnetic_atom": 0}]}, "ground_state": {"method": "r²SCAN+rVV10", "program": "dft", "energy_above_hull_meV_per_atom": 44}, "notes_on_the_results": {"notes": ["By their coarse meshes of k-points, the list's energies can be several meV off.", "Spins are opposed in all of the Cr–Fe pairs at 2.88 Å. The spins form (111) layers 1.3 Å apart, two up and two down.", "This is the lowest state found from 15 collinear starts. The list's distances and energies, per Fe or Cr atom, are from rougher runs with fewer k-points, on one structure close to the final one. With the two compared states relaxed and with the full k-points, this state lies 3.6 meV per Fe or Cr atom below the state that parallel spins led to. The list leaves out further states, from −204 up."]}}